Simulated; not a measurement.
{"property": "core-level binding energies and their shifts (XPS)", "surface": "hydroxylated wurtzite ZnO(0001), with 5.6 bridging OH per nm²", "species": "What this step leaves on the surface.", "step": "Co-reactant's ligand exchange, on hydroxylated wurtzite ZnO(0001), with 5.6 bridging OH per nm²: first Ga(NMe₂)₃ monomer binds at O–H and loses NMe₂ as HNMe₂; and in this step H₂O replaces the grafted group's NMe₂ with OH, releasing HNMe₂", "equation": "O–Ga(NMe₂)₂* + H₂O → O–Ga(NMe₂)(OH)* + HNMe₂", "notation": "A star marks what is bound to the surface. The atoms before a grafted atom count the surface's hydrogens that its ligands have taken, and it may be bonded to more. NMe₂ is dimethylamido.", "molecules": ["Ga(NMe₂)₃, tris(dimethylamido)gallium", "H₂O, water", "HNMe₂, dimethylamine"], "structure_from": "r²SCAN+rVV10 in our DFT code relaxed it, after a search with a learned potential. In that functional the step's energy is -0.42 eV, where a negative one is downhill. That doesn't show that the step occurs, and the product may have lower forms.", "series": ["Core levels after a step on several surfaces: first Ga(NMe₂)₃ monomer binds at X–H and loses NMe₂ as HNMe₂; and in this step H₂O replaces the grafted group's NMe₂ with OH, releasing HNMe₂, changing the surface", "Core levels after a step on hydroxylated wurtzite ZnO(0001), with 5.6 bridging OH per nm²: first M(NMe₂)₃ binds at O–H and loses NMe₂ as HNMe₂; and in this step H₂O replaces the grafted group's NMe₂ with OH, releasing HNMe₂, changing the central atom M", "Core levels after a step on hydroxylated wurtzite ZnO(0001), with 5.6 bridging OH per nm²: first GaL₃ binds at O–H and loses L as HL; and in this step H₂O replaces the grafted group's L with OH, releasing HL, changing the ligand L"], "slab": "The slab was cut from the bulk crystal, with 4 bilayers, of which the lowest 2 are held. It has one OH for every two top Zn, at places that were sought with the learned potential PET-MAD and ranked in r²SCAN+rVV10. Its back has H on half of the O, which fills its bands. Here its cell has 55 O, 48 Zn, 18 H, Ga, 2 C and N in all, on 1.08 nm², which makes 0.92 of the added species per nm². The slab is undoped, so the field of the crystal's spontaneous polarisation isn't screened by carriers.", "definition": "A binding energy is the energy that takes one electron out of that atom's core shell, with the other electrons relaxed and the nuclei held, as in the main line of an X-ray photoelectron spectrum (XPS). It counts from the clean face's vacuum level, with the substrate's own lines held where they are on the clean face, as spectra are aligned in practice. A measured spectrum counts from the sample's Fermi level, and so lies several eV lower, so it's the distances between the lines here, the substrate's included, that compare with one. A shift is this line less the other, so that a positive one is a higher binding energy. Its initial-state part is the change in the depth of the shell's Kohn–Sham level without a hole, and its final-state part is the rest, which is negative where the hole is better screened. Satellites, multiplets and vibrations are left out.", "method": "Plane-wave PAW DFT in VASP 6.6.1, in r²SCAN, HSE06 and PBEsol, all on that one structure, with a cutoff of 450 eV, real-space projectors, Gaussian smearing of 0.05 eV, the Γ point, and the Coulomb kernel cut off across the vacuum. The PAW files are O, Zn, H, Ga_d, C and N_GW. Each energy is the difference of two self-consistent total energies, with and without the hole (ΔSCF). The hole is spherical and has no spin, and the rest of the core is frozen. The runs have no spin. The electron leaves the slab. Our own classical correction turns the thin slab, with a hole in every cell, into a thick solid with one hole. It treats the hole as a charge in a layered dielectric (after Komsa and Pasquarello, Phys. Rev. Lett. 110, 095505, 2013), whose permittivity is the slab's own answer to a field in r²SCAN. With a hole the bands' fillings are held, with few or no empty bands, so VASP's warnings of too few bands and of their order are expected. The energy is minimised until a step gains under 3 meV, or for at most 16 steps (twice, if those still gain over 30), in PBEsol from the ground state's orbitals, and then in each other functional from the last one's. That aims at the state which grows out of the ground state, though where the hole pulls an empty level down, electrons can drift into it. Charges are Bader's, from critic2, and count the hole's own. They're only a rough guide to a shift, since a hole makes its atom's basin swell, and the border between two atoms of one element moves easily. So a species' gain of Bader electrons overstates what the hole draws from the slab, most of all where its atom is bonded to the surface. A bond here is a distance within about 0.4 Å of the sum of two covalent radii.", "scale": "The calculation gives only differences, so each functional is made to match one measured line of each element, which no shift depends on: Ga 2p3/2 at 1116.4 eV from the Fermi level in gallium (as given by the X-Ray Data Booklet), with HSE06 made to match r²SCAN on GaMe3 gas instead; N 1s at 405.52 eV in NH3 gas (as given by Jana and Herbert, 2023); O 1s at 539.9 eV in H2O gas (as given by Ozaki et al., 2016); C 1s at 290.84 eV in CH4 gas (as given by Wang and Chong, 2025); Zn 2p3/2 at 1021.8 eV from the Fermi level in zinc (as given by the X-Ray Data Booklet), with HSE06 made to match r²SCAN on ZnMe2 gas instead. ", "known_errors": "Our lab check was on OH, water and small molecules on oxides, half of them on TiO₂. r²SCAN missed 14 measured shifts between two lines of one element in one sample by 0.30 eV on average, or 11% of their mean size (HSE06 by 0.31 eV and PBEsol by 0.29 eV), and by 1.1 at most, and had the right sign in 14 of the 14 of 0.2 eV or more. It missed 4 distances between lines of unlike elements by 0.34 eV on average, or 0.16% (HSE06 by 0.26 eV and PBEsol by 0.53 eV), and by 0.5 at most. That met our own marks. It had no case like this one, with such a species on this sort of substrate, so these values' errors may be larger. The scale of Ga and Zn is set in a metallic crystal, and carries over to other materials less well. On such scales r²SCAN's binding energies of gases were off from measurements by -0.1 to +0.1 eV for Sn, -1.2 to -0.3 eV for Ti, -1.1 to -0.3 eV for Cr, +0.3 to +0.4 eV for Fe and +0.2 to +0.9 eV for Co (at most 0.3%), and no other element was tested. A distance between such a line and another element's has that error too, and shifts between like compounds should be surer. On the molecules by which we chose the PAW files, r²SCAN's shifts differed on average from those of all-electron PySCF, whose whole core relaxes, by 0.04 eV for Ga (2%; 4 molecules; 0.29 eV in the final-state part alone), 0.04 eV for N (1%; 8 molecules; 0.02 eV in the final-state part alone), 0.03 eV for O (2%; 8 molecules; 0.05 eV in the final-state part alone), 0.05 eV for C (1%; 10 molecules; 0.03 eV in the final-state part alone) and 0.14 eV for Zn (6%; 3 molecules; 0.29 eV in the final-state part alone). In tests on a few insulators and semiconductors, a line moved by 0.03 eV on average and 0.16 at most with the holes twice as far apart, at the same coverage (21 holes, in PBEsol); by 0.03 eV on average and 0.10 at most with a thicker slab (9 holes, in PBEsol); by 0.01 eV on average and 0.08 at most with a finer k-mesh (15 holes, in PBEsol); by 0.03 eV on average and 0.13 at most with a cutoff of 600 eV and exact projectors (9 holes, in r²SCAN). Between our thin slabs of one compound, the distance of the substrate's own lines from each other varies by up to about 0.4 eV (0.7 in SrTiO₃). No shift of a surface species from a free molecule was checked against measurements, and such a one also has the error of the face's vacuum level. The lines are for this coverage, and include the field of the species in the other cells. In three PBEsol tests outside metals, a quarter of the coverage moved a line by 0.14 to 0.37 eV, or 14 to 27% of the species' change to the vacuum level. A line also depends on its structure: bonds 0.02 Å shorter moved one molecule's Hf 4f by 0.22 eV.", "not_calculated": "The lines of 1 further sort of atom in or beside the species.", "substrate": {"about": "Its own lines are of a hole on one atom near the clean slab's middle, which is only 5 Å under its outermost atoms, moved by their initial-state shifts to the mean of that element's atoms there.", "doubt": "This polar slab has a field of its own, which tilted the inner levels by about 0.14 eV a bilayer in a PBEsol test of one ending. That lowers the top's lines against the substrate's own by roughly 0.2 eV, which isn't taken out, and can be most of a shift.", "binding_energy_eV": {"Zn 2p3/2": {"r²SCAN": 1024.07, "HSE06": 1024.06, "PBEsol": 1024.09}, "O 1s": {"r²SCAN": 533.28, "HSE06": 533.11, "PBEsol": 533.52}}, "standard_deviation_of_those_atoms'_levels_in_r²SCAN_eV": {"Zn": 0.13, "O": 0.07}, "electronic_permittivity_in_the_slab's_middle_in_r²SCAN": 4.6, "change_of_the_vacuum_level_from_the_clean_face's_in_r²SCAN_eV": 1.46}, "lines": [{"line": "Ga 2p3/2", "atom": "Ga1", "which_is": "Ga in C2H7GaNO, bonded to O and N, and to 2 O of the surface", "atoms_like_it_with_itself": 1, "bond_lengths_ang": {"O": [1.81], "N": [1.98], "surface O": [1.78, 1.92]}, "height_over_the_clean_face's_outermost_heavy_atom_ang": 1.4, "binding_energy_eV": {"r²SCAN": 1119.87, "HSE06": 1119.91, "PBEsol": 1119.77}, "shifts": [{"from": "free Ga(NMe2)3's Ga bonded to 3 N", "eV": {"r²SCAN": -2.74, "HSE06": -2.79, "PBEsol": -2.71}, "initial-state_part_in_r²SCAN_eV": -2.23, "final-state_part_in_r²SCAN_eV": -0.51}], "in_r²SCAN": {"bader_charge_without_and_with_the_hole_e": [1.82, 2.19], "species'_gain_of_bader_electrons_with_the_hole": 0.37, "correction_for_the_hole's_images_already_included_eV": 3.25}}, {"line": "N 1s", "atom": "N2", "which_is": "N in C2H7GaNO, bonded to 2 C and Ga, and to Zn of the surface", "atoms_like_it_with_itself": 1, "bond_lengths_ang": {"C": [1.47, 1.47], "Ga": [1.98], "surface Zn": [2.03]}, "height_over_the_clean_face's_outermost_heavy_atom_ang": 0.9, "binding_energy_eV": {"r²SCAN": 401.74, "HSE06": 401.77, "PBEsol": 401.93}, "shifts": [{"from": "free Ga(NMe2)3's N bonded to 2 C and Ga", "eV": {"r²SCAN": -1.8, "HSE06": -1.8, "PBEsol": -1.78}, "initial-state_part_in_r²SCAN_eV": -0.61, "final-state_part_in_r²SCAN_eV": -1.19}], "in_r²SCAN": {"bader_charge_without_and_with_the_hole_e": [-1.25, -1.19], "species'_gain_of_bader_electrons_with_the_hole": 0.29, "correction_for_the_hole's_images_already_included_eV": 3.18}}, {"line": "O 1s", "atom": "O3", "which_is": "O in C2H7GaNO, bonded to H and Ga", "atoms_like_it_with_itself": 1, "bond_lengths_ang": {"H": [0.96], "Ga": [1.81]}, "height_over_the_clean_face's_outermost_heavy_atom_ang": 3.2, "binding_energy_eV": {"r²SCAN": 534.37, "HSE06": 534.32, "PBEsol": 534.45}, "shifts": [{"from": "the substrate's own line", "eV": {"r²SCAN": 1.09, "HSE06": 1.2, "PBEsol": 0.92}, "initial-state_part_in_r²SCAN_eV": -0.67, "final-state_part_in_r²SCAN_eV": 1.76}, {"from": "free H2O's O bonded to 2 H", "eV": {"r²SCAN": -5.53, "HSE06": -5.58, "PBEsol": -5.45}, "initial-state_part_in_r²SCAN_eV": -2.74, "final-state_part_in_r²SCAN_eV": -2.79}], "in_r²SCAN": {"bader_charge_without_and_with_the_hole_e": [-1.28, -0.76], "species'_gain_of_bader_electrons_with_the_hole": 0.25, "correction_for_the_hole's_images_already_included_eV": 3.54}}, {"line": "C 1s", "atom": "C4", "which_is": "C in C2H7GaNO, bonded to 3 H and N", "atoms_like_it_with_itself": 2, "bond_lengths_ang": {"H": [1.09, 1.1, 1.1], "N": [1.47]}, "height_over_the_clean_face's_outermost_heavy_atom_ang": 1.4, "binding_energy_eV": {"r²SCAN": 288.83, "HSE06": 288.87, "PBEsol": 288.77}, "shifts": [{"from": "free Ga(NMe2)3's C bonded to 3 H and N", "eV": {"r²SCAN": -2.21, "HSE06": -2.19, "PBEsol": -2.26}, "initial-state_part_in_r²SCAN_eV": -0.93, "final-state_part_in_r²SCAN_eV": -1.28}], "in_r²SCAN": {"bader_charge_without_and_with_the_hole_e": [0.32, -0.78], "species'_gain_of_bader_electrons_with_the_hole": 0.18, "correction_for_the_hole's_images_already_included_eV": 3.23}}, {"line": "O 1s", "atom": "O5", "which_is": "surface O bonded to H and Zn, and to Ga of the species", "atoms_like_it_with_itself": 1, "bond_lengths_ang": {"H": [0.96], "Zn": [1.98], "species Ga": [1.92]}, "height_over_the_clean_face's_outermost_heavy_atom_ang": 0.6, "binding_energy_eV": {"r²SCAN": 535.15, "HSE06": 535.09, "PBEsol": 535.17}, "shifts": [{"from": "the substrate's own line", "eV": {"r²SCAN": 1.88, "HSE06": 1.98, "PBEsol": 1.64}, "initial-state_part_in_r²SCAN_eV": 0.51, "final-state_part_in_r²SCAN_eV": 1.37}], "in_r²SCAN": {"bader_charge_without_and_with_the_hole_e": [-1.29, null], "correction_for_the_hole's_images_already_included_eV": 3.14}}, {"line": "Zn 2p3/2", "atom": "Zn6", "which_is": "surface Zn bonded to 3 O, and to N of the species", "atoms_like_it_with_itself": 1, "bond_lengths_ang": {"O": [1.96, 2.02, 2.04], "species N": [2.03]}, "height_over_the_clean_face's_outermost_heavy_atom_ang": -1.2, "binding_energy_eV": {"r²SCAN": 1024.3, "HSE06": 1024.34, "PBEsol": 1024.26}, "shifts": [{"from": "the substrate's own line", "eV": {"r²SCAN": 0.23, "HSE06": 0.28, "PBEsol": 0.18}, "initial-state_part_in_r²SCAN_eV": 0.22, "final-state_part_in_r²SCAN_eV": 0.01}], "in_r²SCAN": {"bader_charge_without_and_with_the_hole_e": [1.25, 1.81], "correction_for_the_hole's_images_already_included_eV": 2.93}}, {"line": "O 1s", "atom": "O7", "which_is": "surface O bonded to Zn, and to Ga of the species", "atoms_like_it_with_itself": 1, "bond_lengths_ang": {"Zn": [1.9], "species Ga": [1.78]}, "hydrogen_bonds": ["accepted from O, 1.90 Å from the H"], "height_over_the_clean_face's_outermost_heavy_atom_ang": 0.6, "binding_energy_eV": {"r²SCAN": 532.14, "HSE06": 532.0, "PBEsol": 532.37}, "shifts": [{"from": "the substrate's own line", "eV": {"r²SCAN": -1.14, "HSE06": -1.11, "PBEsol": -1.16}, "initial-state_part_in_r²SCAN_eV": -1.45, "final-state_part_in_r²SCAN_eV": 0.31}], "in_r²SCAN": {"bader_charge_without_and_with_the_hole_e": [-1.27, -0.77], "correction_for_the_hole's_images_already_included_eV": 3.12}}, {"line": "O 1s", "atom": "O8", "which_is": "surface O bonded to H and 2 Zn", "atoms_like_it_with_itself": 1, "bond_lengths_ang": {"H": [0.98], "Zn": [2.02, 2.02]}, "hydrogen_bonds": ["donated to O, 1.90 Å from the H"], "height_over_the_clean_face's_outermost_heavy_atom_ang": 0.1, "binding_energy_eV": {"r²SCAN": 533.49, "HSE06": 533.38, "PBEsol": 533.62}, "shifts": [{"from": "the substrate's own line", "eV": {"r²SCAN": 0.21, "HSE06": 0.26, "PBEsol": 0.1}, "initial-state_part_in_r²SCAN_eV": -0.57, "final-state_part_in_r²SCAN_eV": 0.78}], "in_r²SCAN": {"bader_charge_without_and_with_the_hole_e": [-1.3, -0.82], "correction_for_the_hole's_images_already_included_eV": 2.99}}], "agreement_of_the_functionals": {"shifts_whose_sign_they_agree_on": 8, "shifts_whose_sign_they_disagree_on": 0, "other_shifts_within_0.1_eV_of_zero_in_one_or_more": 1, "their_mean_span": "0.14 eV, or 7% of the shifts' mean size"}, "clean_face's_top_atoms'_binding_energies_in_r²SCAN_eV": ["O bonded to H and 3 Zn, 0.0 Å deep: 534.63", "Zn bonded to 5 O, 1.1 Å deep: 1024.53", "Zn bonded to 4 O, 1.4 Å deep: 1024.38", "O bonded to 4 Zn, 1.7 Å deep: 533.29", "O bonded to 4 Zn, 2.1 Å deep: 533.06"], "structure": {"about": "In Å, with z along the outward normal. The atoms with lines are numbered, and the rest of the species and the slab's nearest atoms follow.", "cell_ang": [[11.174, 0.0, 0.0], [-5.587, 9.677, 0.0], [0.0, 0.0, 25.0]], "atoms": ["Ga1 0.00 0.00 0.00", "N2 1.88 -0.38 -0.50", "O3 -0.17 -0.33 1.78", "C4 2.31 -1.67 0.03", "O5 -0.80 -1.57 -0.77", "Zn6 1.87 -0.30 -2.53", "O7 -0.53 1.51 -0.77", "O8 6.17 -5.65 -1.25", "C 2.74 0.67 0.07", "H 3.79 0.54 -0.24", "H 2.71 0.66 1.16", "H 2.40 1.66 -0.27", "H 2.26 -1.69 1.12", "H 1.66 -2.46 -0.35", "H 3.35 -1.90 -0.27", "H -0.56 0.41 2.24", "H -1.37 -2.01 -0.13", "H 5.80 -6.42 -0.77", "Zn -0.96 1.31 -2.61", "O 0.07 -0.29 -3.31", "Zn -0.97 -1.83 -2.73", "O 2.78 1.41 -3.09", "Zn 7.30 -6.63 -2.62", "Zn 4.79 -5.31 -2.68", "O 2.80 -2.02 -3.11", "H 6.22 1.33 -0.43", "Zn 1.80 -3.69 -2.70", "O 5.57 -6.90 -3.53", "H 0.74 -4.98 -0.46", "Zn 4.71 1.35 -2.73", "Zn 4.73 -2.00 -2.74", "O 6.29 1.33 -1.39", "Zn 7.32 -3.40 -2.65", "H 6.26 -2.13 -0.46", "O 0.79 -5.05 -1.42", "O 8.41 -5.01 -3.11", "O 5.53 -3.64 -3.42", "Zn 2.78 1.34 -5.12", "Zn 2.79 -1.93 -5.14", "O 6.35 -2.00 -1.41"]}, "run_times": ["the ground state of a slab in VASP, in PBEsol and then r²SCAN and then HSE06, with its answer to a field (125 atoms): 2,371 s on 16 vCPUs (Intel Xeon).", "a core hole of a slab in VASP, in PBEsol and then r²SCAN and then HSE06, 8 runs (125 atoms): 1,174 to 1,966 s each on 16 vCPUs (AMD EPYC, Intel Xeon)."]}